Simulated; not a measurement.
{"formula": "Li3Y2PaS6", "space_group": "C2/m", "property": "band gap", "method": {"name": "HSE06, without phonons or spin–orbit coupling", "program": "dft", "known_error": "In our tests HSE06 left no gap in two magnets that are measured to have one of about 1 eV or more."}, "notes": ["The calculation keeps the crystal's symmetry, so it could miss a gap that needs orbitals or charges to order, or atoms to pair.", "The remaining notes are on the crystal's structure and ground state.", "Few compounds of Pa have been made, so a missing competing phase is likelier than usual.", "A partly filled 5f shell has several states in r²SCAN, and a calculation can end in one that is up to 0.1 eV per atom above the lowest, with another gap and another ranking of the magnetic orders.", "r²SCAN puts the filled 5f levels of protactinium too high and the empty ones too low, which can close a gap.", "r²SCAN can give a metal moments that are too large, or that the real one lacks, and can choose the wrong order."], "caution": "The crystal's structure or ground state is in some doubt; see the notes after the results.", "values": {"band_gap_eV": 0.0}, "structure": {"cell": {"a": 6.762, "b": 11.711, "c": 6.598, "beta": 109.98}, "sites": [["Li", "2a", 0, 0, 0], ["Li", "4g", 0, 0.3314, 0], ["Y", "4h", 0, 0.1667, 0.5], ["Pa", "2d", 0, 0.5, 0.5], ["S", "4i", 0.2513, 0, 0.7544], ["S", "8j", 0.2482, 0.1667, 0.2449]], "relaxed_in": "r²SCAN", "starting_structure": "a calculated one from the Alexandria database"}, "ground_state": {"method": "r²SCAN", "program": "dft", "energy_above_hull_meV_per_atom": 48, "band_gap_eV": 0.0, "band_gap_with_spin_orbit_eV": 0.0, "magnetic_order": "antiferromagnetic"}, "notes_on_the_results": {"notes": ["The remaining notes are on the crystal's structure and ground state.", "The ground state's moments on protactinium are the spins alone, without the orbital moments that spin–orbit coupling brings. The real moments on protactinium, and their order, may be quite different, or they may vanish."]}, "run_times": {"this_property": ["HSE06 single point with band energies, 2 runs (24 atoms, 32 k-points, bands at 9 k-points, spin-polarised): 12 to 14 min each on 32 vCPUs (Intel Xeon).", "PBEsol+U single point, 3 runs (24 atoms, 9 k-points, spin-polarised): 19 s to 2.9 min each on 4 vCPUs (Intel Xeon), summing to 3.6 min.", "PBEsol+U search for the lowest filling of the orbitals (24 atoms, 9 k-points, spin-polarised, light settings): 30 s on 4 vCPUs (Intel Xeon).", "Together these used 14 vCPU-hours."]}}